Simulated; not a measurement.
{"material": "amorphous Al₃O₃N", "defect": "C in place of O", "method": "These results are calculated by density functional theory, in the hybrid HSE06 unless a key names another functional. The film is modelled by 6 periodic cells, with no surface, which were chosen from 12 for a low energy and a wide gap. First the learned potential PET-MAD-S 1.6 quenched them from the melt at about 60 K/ps, with springs to keep hot anions from pairing. r²SCAN then aged each by keeping whichever of over 100 local disturbances lowered it, and r²SCAN+rVV10 relaxed it to zero stress. Plain r²SCAN then relaxed its atoms once more. Each site is a random O atom of a cell. The film only relaxes about the defect, and isn't melted or annealed with it, so an impurity that was there during growth may be bonded otherwise. Our plane-wave PAW DFT code relaxed each charge at fixed volume and spin, first in r²SCAN (500 eV) from distorted starts and from the neighbouring charges' structures, and then in HSE06 (450 eV) from the best of those, at the k-point (¼, ¼, ¼), with Γ too for the band edges. Spin–orbit coupling and zero-point motion are left out. Charged cells have Kumagai and Oba's correction, and vertical levels that of Gake et al., both in our own code, with the film's dielectric constants from perturbation theory in r²SCAN, at Γ in one to three of its cells.", "known_error": "In our tests, mostly on vacancies, H and main-group guests in oxides and nitrides, a site's thermodynamic level in HSE06 moved by 0.05 eV in VASP at the same structures (root mean square), by 0.2 in a cell four times as large, and by 0.2 with 60% more starts, which moved a mean of six sites by 0.1. Most hardly moved, and a few by 1 eV or more. Those starts moved HSE06's vertical levels by 0.4 eV, and formation energies in both HSE06 and r²SCAN by 0.2, apart from two sites in Si₃N₄. Where we compared them, HSE06's gaps of such cells lay from about 1.5 eV under measured ones (SiO₂ and AlN) to about 1 over (Nb₂O₅), so whether a level near an edge is in a real film's gap isn't settled.", "check_against_measurements": "We found no measured level of an identified defect in an amorphous nitride. In HSE06, eleven vertical levels in amorphous oxides were 0.9 eV from measured absorption, photoemission and detrapping energies (root mean square), which misses our bar of 0.6, though an absorption also has the attraction that these leave out. The error in a change was 1.2 eV, against 2.1 for predicting none. HSE06's thermodynamic levels in two silicate glasses failed against redox potentials in melts: under 80% of pairs were in order, and changes were worse than predicting none. A melt compensates each charge and these cells don't, and the errors follow the defect's charge, by about 1 eV for each unit.", "definitions": "A level is the Fermi level at which two relaxed charges are equal in energy, whatever barrier lies between them. A vertical level keeps the atoms of its first charge, and has no attraction between electron and hole. Each method's edges are its own highest filled and lowest empty levels of the same cell with nothing added. They can be tail states, and they and the film's own traps can lie on the miscoordinated atoms that a fast quench leaves. U is the level at which a charge gains an electron less that at which it loses one. It is given only at sites where every carrier is on or beside the defect, so its mean needn't be the difference of the mean levels. A carrier counts as spread if under about half of it lies in a sphere of 15 atoms' volume. So small a cell can't hold a shallow, hydrogen-like state. A state with no unpaired electron is spin-restricted. Each method has its own state of each charge, which is the lowest that it found, except that one with a spread carrier has to be 0.7 eV lower to count, and one with a carrier trapped elsewhere 0.5 eV. Charges that weren't tried can be lower, as the film itself can trap further carriers. A bond is any contact within 0.45 Å of the covalent radii's sum that no third atom bridges at over 80°. Formation energies have the Fermi level at the method's own valence edge, and exchange atoms with graphite and O₂ molecules. They leave out what the glass itself gained, where undoing the defect shows a gain. An atom's spin or share is that in its Voronoi cell.", "charges_tried": ["+2", "+1", "0", "−1", "−2"], "site": "2 of 6", "place_angstrom": [6.26, 1.41, 3.76], "bonds_of_the_O_that_was_there_in_r2scan": "Al at 1.80, Al at 1.84, Al at 1.87 Å", "the_host_cells_atoms_by_number_of_bonds_in_r2scan": {"Al": {"4": 33, "5": 14, "6": 1}, "N": {"4": 16}, "O": {"2": 1, "3": 46, "4": 1}}, "structure_before_relaxing_made_from_the_r2scan_host": {"lattice_angstrom": [[10.83, -0.021, -0.147], [-0.018, 10.621, 0.015], [-0.146, 0.015, 10.441]], "positions_angstrom": {"Al1": [10.69, 5.09, 6.1], "Al2": [5.33, 10.4, 3.78], "Al3": [3.83, 0.73, 1.38], "Al4": [0.95, 2.64, 6.53], "Al5": [10.08, 8.61, 6.7], "Al6": [8.13, 3.46, 7.27], "Al7": [7.91, 5.09, 4.01], "Al8": [6.47, 2.72, 2.48], "Al9": [2.58, 6.71, 5.22], "Al10": [0.28, -0.1, 8.35], "Al11": [0.52, 5.83, 0.44], "Al12": [1.4, 1.16, 0.45], "Al13": [2.4, 9.8, 6.02], "Al14": [5.52, 9.74, 6.76], "Al15": [6.26, 5.84, 8.37], "Al16": [10.57, 10.01, 4.4], "Al17": [7.61, 9.39, 5.25], "Al18": [5.13, 4.28, 5.08], "Al19": [6.81, 8.02, 2.64], "Al20": [9.78, 3.62, 1.84], "Al21": [5.9, 6.08, 0.78], "Al22": [2.0, 3.89, 9.03], "Al23": [5.61, 6.8, 5.37], "Al24": [7.56, 3.8, 10.16], "Al25": [9.07, 10.27, 0.11], "Al26": [6.55, 1.73, 5.51], "Al27": [9.34, 2.59, 4.32], "Al28": [3.84, 0.28, 8.81], "Al29": [3.45, 6.28, -0.08], "Al30": [4.07, 6.45, 3.14], "Al31": [4.03, 7.61, 7.81], "Al32": [8.48, 0.0, 2.88], "Al33": [1.47, 7.63, 7.89], "Al34": [8.14, 0.36, 7.85], "Al35": [9.42, 7.2, 4.07], "Al36": [9.36, 6.21, 8.26], "Al37": [2.45, 9.14, 3.05], "Al38": [1.61, 2.55, 3.37], "Al39": [6.6, 0.96, -0.03], "Al40": [2.16, 9.0, 0.1], "Al41": [8.26, 7.08, 0.03], "Al42": [3.68, 1.49, 5.9], "Al43": [1.11, 5.94, 3.24], "Al44": [5.14, 3.01, 8.13], "Al45": [5.31, 8.86, -0.07], "Al46": [10.78, 8.47, 1.59], "Al47": [10.2, 2.21, 9.25], "Al48": [3.98, 3.88, 2.24], "N49": [4.31, 5.56, 1.53], "N50": [4.08, 5.74, 4.91], "N51": [10.48, 0.5, 9.99], "N52": [4.77, 9.23, 8.45], "N53": [2.74, 0.24, 10.27], "N54": [6.61, 7.81, 0.82], "N55": [2.71, 8.03, 6.5], "N56": [2.49, 7.31, 3.38], "N57": [9.31, 8.7, 5.09], "N58": [7.06, 0.17, 6.4], "N59": [6.74, 4.03, 8.42], "N60": [4.36, 10.44, 5.41], "N61": [8.26, 3.55, 3.0], "N62": [5.06, 2.73, 6.18], "N63": [-0.16, 6.99, 7.38], "N64": [7.04, 9.61, 3.5], "O65": [1.22, 4.16, 7.43], "O66": [0.57, 9.86, 6.54], "O67": [10.7, 7.27, 2.91], "O68": [7.95, 6.73, 3.15], "O69": [5.43, 3.91, 3.37], "O70": [5.04, 6.16, 9.61], "O71": [2.9, 0.61, 7.28], "O72": [1.05, 7.47, 0.61], "O73": [1.55, 9.93, 4.37], "O74": [9.31, 0.78, 4.34], "O75": [8.66, 2.04, 8.21], "O76": [3.65, 3.57, 8.73], "O77": [5.44, 7.45, 3.58], "O78": [5.31, 1.39, 8.89], "O79": [1.87, 5.15, 10.28], "O80": [1.11, 5.73, 5.05], "O81": [7.54, -0.07, 9.43], "O82": [1.16, 2.73, -0.46], "O83": [10.95, 5.01, 1.82], "O84": [4.59, 2.29, 1.76], "O85": [10.7, 2.56, 2.94], "O86": [9.31, 8.52, 0.47], "O87": [3.93, 10.11, 2.73], "O88": [5.23, 6.51, 7.14], "O89": [6.66, 5.3, 5.25], "O90": [7.48, 5.35, 0.52], "O91": [7.72, 6.85, 8.64], "O92": [2.14, 1.5, 2.04], "O93": [9.98, 9.72, 2.68], "O94": [10.52, 3.32, 5.43], "O95": [9.37, 5.64, 4.89], "O96": [2.41, 4.09, 3.03], "O97": [6.35, 8.34, 5.93], "O98": [9.41, 3.28, 0.08], "O99": [9.66, 6.06, 9.97], "O100": [9.35, 4.68, 7.42], "O101": [9.41, 9.77, 7.85], "O102": [1.44, 9.54, 1.67], "O103": [2.12, 2.13, 5.17], "O104": [2.76, 6.8, 8.72], "O105": [6.78, 2.63, 0.64], "O106": [5.39, 10.5, 0.67], "O107": [8.13, 0.56, 1.3], "O108": [7.92, 2.83, 5.64], "O109": [3.71, 8.1, 0.36], "O110": [0.3, 1.59, 7.77], "O111": [1.25, 9.09, 8.89], "C112": [6.26, 1.41, 3.76]}}, "gap_in_hse06_ev": 4.77, "gap_in_r2scan_ev": 3.84, "levels": [{"charges": "+2/+1", "above_valence_edge_in_hse06_ev": 1.6, "below_conduction_edge_in_hse06_ev": 3.17, "above_valence_edge_in_r2scan_ev": 0.9}, {"charges": "+1/0", "above_valence_edge_in_hse06_ev": 1.92, "below_conduction_edge_in_hse06_ev": 2.85, "above_valence_edge_in_r2scan_ev": 1.23}, {"charges": "0/−1", "above_valence_edge_in_hse06_ev": 3.09, "below_conduction_edge_in_hse06_ev": 1.68, "above_valence_edge_in_r2scan_ev": 2.28}, {"charges": "−1/−2", "above_valence_edge_in_hse06_ev": 2.85, "below_conduction_edge_in_hse06_ev": 1.91, "above_valence_edge_in_r2scan_ev": 2.23}, {"charges": "0/−2", "above_valence_edge_in_hse06_ev": 2.97, "below_conduction_edge_in_hse06_ev": 1.79, "above_valence_edge_in_r2scan_ev": 2.25}], "vertical_levels": [{"from_charge": "+2", "to_charge": "+1", "above_valence_edge_in_hse06_ev": 2.79, "below_conduction_edge_in_hse06_ev": 1.98}, {"from_charge": "+1", "to_charge": "+2", "above_valence_edge_in_hse06_ev": -0.39, "below_conduction_edge_in_hse06_ev": 5.15, "notes_on_hse06": ["Here it lies within the valence band."]}, {"from_charge": "+1", "to_charge": "0", "above_valence_edge_in_hse06_ev": 3.51, "below_conduction_edge_in_hse06_ev": 1.25}, {"from_charge": "0", "to_charge": "+1", "above_valence_edge_in_hse06_ev": 0.18, "below_conduction_edge_in_hse06_ev": 4.58}, {"from_charge": "−1", "to_charge": "0", "above_valence_edge_in_hse06_ev": 1.14, "below_conduction_edge_in_hse06_ev": 3.62}, {"from_charge": "−1", "to_charge": "−2", "above_valence_edge_in_hse06_ev": 4.92, "below_conduction_edge_in_hse06_ev": -0.16, "notes_on_hse06": ["Here it lies within the conduction band."]}, {"from_charge": "−2", "to_charge": "−1", "above_valence_edge_in_hse06_ev": 1.62, "below_conduction_edge_in_hse06_ev": 3.15}], "u_by_charge_in_hse06_ev": {"+1": 0.32, "0": 1.17, "−1": -0.24}, "states_in_hse06": [{"charge": "+2", "unpaired_electrons": 2, "carriers": "on or beside the defect", "lowest_of_the_charges_tried_at_fermi_levels": "below 1.60 eV", "formation_energy_in_r2scan_ev": 5.65, "correction_included_in_hse06_ev": 0.72, "bonds_of_the_added_C": "N at 1.37, Al at 2.13, Al at 2.14 Å", "new_bonds_between_anions": ["N64–C112 at 1.37 Å"], "atoms_with_most_spin": [{"atom": "C112", "spin": 1.17}, {"atom": "N64", "spin": 0.28, "from_the_added_atom_angstrom": 1.4, "bonds": "C at 1.37, Al at 1.92, Al at 1.94, Al at 2.03 Å"}, {"atom": "Al26", "spin": 0.12, "from_the_added_atom_angstrom": 2.1, "bonds": "O at 1.78, N at 1.85, N at 1.90, C at 2.14 Å"}], "unpaired_electrons_tried_in_either_method": [0, 2], "starts": {"HSE06": 1, "r²SCAN": 12}, "largest_force_ev_per_angstrom": 0.015, "relaxed_positions_of_atoms_that_moved_over_0.15_angstrom": {"Al2": [4.95, 9.64, 3.95], "Al8": [6.63, 2.55, 2.4], "Al16": [10.63, 10.0, 4.62], "Al17": [7.61, 9.56, 5.24], "Al19": [6.8, 8.28, 2.54], "Al27": [9.18, 2.67, 4.54], "Al30": [4.05, 6.58, 3.06], "Al32": [9.75, 0.8, 2.64], "Al35": [9.31, 7.31, 4.09], "Al37": [2.29, 9.17, 3.04], "Al39": [6.4, 1.04, -0.2], "Al43": [0.99, 6.09, 3.29], "Al48": [4.14, 3.8, 2.26], "N50": [4.2, 5.83, 4.79], "N64": [6.78, 10.03, 3.55], "O67": [10.55, 7.3, 2.89], "O68": [7.78, 6.94, 3.25], "O69": [5.62, 3.71, 3.39], "O74": [9.63, 0.93, 4.45], "O77": [5.27, 7.91, 3.42], "O84": [4.74, 2.2, 1.73], "O85": [10.78, 2.3, 2.58], "O93": [10.26, 9.79, 2.84], "O96": [2.63, 3.92, 3.1], "O97": [6.31, 8.41, 5.76], "O107": [8.53, 0.72, 1.47], "C112": [6.72, 0.78, 3.59]}}, {"charge": "+1", "unpaired_electrons": 1, "carriers": "on or beside the defect", "lowest_of_the_charges_tried_at_fermi_levels": "above 1.60 eV and below 1.92 eV", "formation_energy_in_r2scan_ev": 6.55, "correction_included_in_hse06_ev": 0.21, "bonds_of_the_added_C": "N at 1.54, Al at 2.02, Al at 2.06, Al at 2.18 Å", "new_bonds_between_anions": ["N64–C112 at 1.54 Å"], "atoms_with_most_spin": [{"atom": "C112", "spin": 0.69}, {"atom": "N64", "spin": 0.1, "from_the_added_atom_angstrom": 1.5, "bonds": "C at 1.54, Al at 1.93, Al at 1.97, Al at 1.97, Al at 2.06 Å"}], "other_minima": [{"uncorrected_energy_over_this_in_hse06_ev": 0.06, "unpaired_electrons": 1}], "unpaired_electrons_tried_in_either_method": [1, 3], "starts": {"HSE06": 2, "r²SCAN": 12}, "largest_force_ev_per_angstrom": 0.033, "relaxed_positions_of_atoms_that_moved_over_0.15_angstrom": {"Al2": [4.99, 9.75, 3.91], "Al8": [6.58, 2.6, 2.4], "Al17": [7.59, 9.53, 5.3], "Al19": [6.8, 8.25, 2.53], "Al23": [5.68, 6.76, 5.52], "Al30": [4.08, 6.63, 3.08], "Al32": [8.56, 0.23, 2.81], "Al37": [2.28, 9.17, 3.03], "N50": [4.22, 5.86, 4.81], "N60": [4.25, 10.34, 5.48], "N64": [6.91, 10.03, 3.56], "O68": [7.77, 6.93, 3.27], "O69": [5.57, 3.75, 3.42], "O77": [5.26, 7.99, 3.38], "O87": [3.76, 10.11, 2.74], "O96": [2.57, 4.01, 3.12], "C112": [6.65, 0.92, 3.59]}}, {"charge": "0", "unpaired_electrons": 0, "carriers": "on or beside the defect", "lowest_of_the_charges_tried_at_fermi_levels": "above 1.92 eV and below 2.97 eV", "formation_energy_in_r2scan_ev": 7.79, "bonds_of_the_added_C": "N at 1.73, Al at 1.93, Al at 2.00, Al at 2.01, Al at 2.24 Å", "new_bonds_between_anions": ["N64–C112 at 1.73 Å"], "other_minima": [{"uncorrected_energy_over_this_in_hse06_ev": 0.79, "unpaired_electrons": 0}], "unpaired_electrons_tried_in_either_method": [0, 2], "starts": {"HSE06": 2, "r²SCAN": 14}, "largest_force_ev_per_angstrom": 0.036, "relaxed_positions_of_atoms_that_moved_over_0.15_angstrom": {"Al2": [5.06, 10.3, 3.88], "Al8": [6.54, 2.56, 2.41], "Al19": [6.75, 8.19, 2.62], "Al32": [8.5, 0.21, 2.88], "N60": [4.23, 10.37, 5.5], "N64": [6.98, 9.9, 3.56], "O68": [7.88, 6.91, 3.21], "O69": [5.48, 3.66, 3.41], "O77": [5.37, 7.65, 3.57], "C112": [6.51, 0.94, 3.59]}}, {"charge": "−1", "unpaired_electrons": 1, "carriers": "on or beside the defect", "formation_energy_in_r2scan_ev": 10.06, "correction_included_in_hse06_ev": 0.21, "bonds_of_the_added_C": "Al at 1.91, Al at 1.93, Al at 1.93, Al at 2.32 Å", "atoms_with_most_spin": [{"atom": "C112", "spin": 0.65}, {"atom": "N64", "spin": 0.13, "from_the_added_atom_angstrom": 2.5, "bonds": "Al at 1.81, Al at 1.83, Al at 1.85, Al at 1.96 Å"}], "unpaired_electrons_tried_in_either_method": [1], "starts": {"HSE06": 1, "r²SCAN": 13}, "largest_force_ev_per_angstrom": 0.016, "relaxed_positions_of_atoms_that_moved_over_0.15_angstrom": {"Al8": [6.7, 2.8, 2.44], "Al16": [10.46, 10.04, 4.19], "Al32": [8.25, 0.17, 2.9], "N61": [8.36, 3.67, 2.98], "O66": [0.69, 9.8, 6.71], "O84": [4.4, 2.35, 1.4], "O93": [9.8, 9.78, 2.56], "C112": [6.36, 1.33, 3.6]}}, {"charge": "−2", "unpaired_electrons": 0, "lowest_of_the_charges_tried_at_fermi_levels": "above 2.97 eV", "formation_energy_in_r2scan_ev": 12.3, "correction_included_in_hse06_ev": 0.69, "bonds_of_the_added_C": "Al at 1.88, Al at 1.89, Al at 1.93, Al at 1.93 Å", "unpaired_electrons_tried_in_either_method": [0], "starts": {"HSE06": 1, "r²SCAN": 7}, "largest_force_ev_per_angstrom": 0.046, "relaxed_positions_of_atoms_that_moved_over_0.15_angstrom": {"Al2": [5.18, 10.42, 3.84], "Al5": [10.17, 8.68, 6.59], "Al8": [6.43, 2.87, 2.45], "Al11": [0.39, 5.56, 0.44], "Al13": [2.37, 9.57, 5.86], "Al16": [10.32, 10.02, 3.9], "Al18": [5.16, 4.2, 4.94], "Al21": [5.73, 6.23, 0.61], "Al25": [9.18, 10.23, 0.49], "Al28": [3.95, 0.46, 8.84], "Al29": [2.89, 6.52, 0.19], "Al31": [4.11, 7.45, 8.03], "Al32": [7.7, 0.46, 3.05], "Al40": [2.36, 9.3, 0.05], "Al46": [10.83, 8.3, 1.44], "Al48": [3.88, 3.98, 2.03], "N49": [4.14, 5.71, 1.38], "N53": [2.79, 0.41, 10.27], "N55": [2.79, 7.89, 6.55], "N60": [4.14, 10.34, 5.49], "N64": [6.9, 9.51, 3.57], "O66": [0.84, 9.7, 6.81], "O69": [5.35, 4.14, 3.13], "O70": [5.14, 6.55, 9.41], "O71": [3.01, 1.1, 7.47], "O72": [1.2, 7.06, 0.85], "O73": [1.33, 9.81, 4.31], "O74": [9.19, 0.77, 4.16], "O76": [3.76, 3.7, 8.78], "O77": [5.48, 7.3, 3.55], "O78": [5.46, 1.46, 8.92], "O79": [1.75, 5.02, 10.24], "O81": [7.63, -0.14, 9.57], "O83": [10.82, 4.96, 1.89], "O84": [4.41, 2.46, 1.48], "O86": [9.41, 8.38, 0.31], "O90": [7.33, 5.43, 0.42], "O93": [9.95, 9.72, 2.23], "O102": [1.46, 9.38, 1.55], "O104": [2.65, 6.86, 8.86], "O111": [1.17, 9.03, 9.12]}}]}